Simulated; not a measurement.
{"formula": "K3Na3MgCl8", "space_group": "R-3m", "property": "effective masses", "method": {"name": "r²SCAN+rVV10 without spin–orbit coupling or phonons, as the bare bands' conductivity masses, averaged over each edge's carriers at 300 K", "program": "The DFT code and BoltzTraP2 26.3.1", "known_error": "We have no test on bands as narrow as its holes', whose masses depend strongly on the functional, and whose real carriers often hop as small polarons, while in our tests the electrons' masses of 12 semiconductors were 8% off HSE06's."}, "notes": ["A carrier's mass is the harmonic mean over directions.", "The distance to the next band is the least at one k-point, among the states within 0.1 eV of the edge.", "The remaining notes are on the crystal's structure and ground state.", "The gap of a halide in r²SCAN+rVV10 is typically 25 to 35% too narrow, by our tests."], "structure": {"cell": {"a": 8.043, "c": 21.244}, "sites": [["K", "9d", 0.5, 0, 0.5], ["Na", "9e", 0.5, 0, 0], ["Mg", "3a", 0, 0, 0], ["Cl", "6c", 0, 0, 0.2603], ["Cl", "18h", 0.1512, 0.8488, 0.067]], "relaxed_in": "r²SCAN+rVV10", "starting_structure": "a calculated one from the Alexandria database"}, "values": {"electron_mass_mₑ": 0.46, "electron_masses_by_direction_mₑ": {"in the ab plane": 0.47, "along c": 0.45}, "electron_density_of_states_mass_mₑ": 0.46, "effective_density_of_conduction_states_at_300_K_per_cm3": 7.7e+18, "conduction_bottom_at": "Γ", "distance_to_the_next_conduction_band_eV": 1.42, "hole_mass_mₑ": 5.6, "hole_masses_by_direction_mₑ": {"in the ab plane": 4.7, "along c": 9.4}, "hole_density_of_states_mass_mₑ": 9.3, "effective_density_of_valence_states_at_300_K_per_cm3": 7.2e+20, "valence_top_at": "Γ", "distance_to_the_next_valence_band_eV": 0.0}, "ground_state": {"method": "r²SCAN+rVV10", "program": "dft", "energy_above_hull_meV_per_atom": 35, "magnetic_order": "none"}, "notes_on_the_results": {"notes": ["Two bands meet at the valence top, to within 5 meV."]}, "run_times": {"this_property": ["r²SCAN+rVV10 single point with band energies, 2 runs (15 atoms, 3×3×3 k-mesh): 7 s (bands at 3 k-points) and 10 s (bands at 19 k-points) on 4 vCPUs (Intel Xeon).", "r²SCAN+rVV10 single point with band energies, 4 runs (15 atoms, 3×3×3 k-mesh): from 11 s (bands at 111 k-points) to 39 s (bands at 320 k-points) on 16 vCPUs (Intel Xeon), summing to 95 s.", "BoltzTraP2, band interpolation and Boltzmann transport (15 atoms, 13 bands, 200 irreducible k-points): 8 s on 4 vCPUs (AMD EPYC).", "Together these used 27 vCPU-minutes."]}}